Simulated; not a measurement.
{"material": "amorphous Ge₄₇Si₁₃Sb₉Te₃₁", "family": "selector and phase-change alloys", "design": {"base": "Ge", "second": "Te", "second_percent": 31, "third": "Sb", "third_percent": 9, "fourth": "Si", "fourth_percent": 13}, "nominal_atomic_percent": {"Ge": 47.0, "Sb": 9.0, "Si": 13.0, "Te": 31.0}, "method": "One cell of this glass, which learned potentials quenched from the melt and DFT then relaxed. One cell's values scatter about the glass's. The melts were cooled under a load, which was chosen to bring six trial glasses near their measured densities. So fast a quench leaves more disorder than a real glass has, and the composition may really crystallise or unmix. VASP then calculated the cells in r²SCAN+rVV10 at one k-point, without spin. A learned potential proposes how the ions follow a strain or a field, and directions in which it slides are pinned. That can leave one cell's modulus a fifth too high. The moduli are Voigt's averages, an upper bound. Neighbours are counted within 0.4 Å of the sum of their covalent radii but not across four-membered rings, and their means are over the atoms. The mean bond length averages each kind of bond's median. The formation energy is from the elements' crystals and molecules, with no correction. The electrons' responses are plain r²SCAN's. The spectrum is of independent electrons on a finer mesh, with the empty bands raised by HSE06's shift. Tauc's line is fitted where α is 100,000 to 400,000 per cm. The index is at 1550 nm, from that spectrum alone. The index leaves out the defects' absorption, below the Tauc gap or under 0.25 eV in r²SCAN. A nearly gapless cell's index can be a fifth from the others'.", "check_against_measurements": {"summary": "Against measurements on chalcogenide films and glasses, this method's mean error, and its root-mean-square error in a change, were: density 3% low and 4% (32 cases, and 1 with no value); Young's modulus 14% low and 20% (32 cases); index 7% high and 11% (18 cases); dielectric constant κ 4% high and 24% (8 cases, and 2 with no value); Tauc gap 22% low and 29% (27 cases). Over amorphous materials of all sorts, they were 1% high and 2% for 50 bond lengths, and 1% high and 13% for 53 coordination numbers. Between like materials the Tauc gap did no better than predicting no change. There were too few cases to judge dielectric constant κ. No formation energy or thermal conductivity was compared.", "properties": {"density": {"bar": "met", "least_change_taken_as_resolved": "10%"}, "Young's modulus": {"bar": "missed, with an error in a change of 20%, against a bar of 13% and 44% for predicting no change", "least_change_taken_as_resolved": "22%"}, "refractive index": {"bar": "missed, with an error in a change of 11%, against a bar of 3.5% and 22% for predicting no change", "least_change_taken_as_resolved": "13%"}, "mean bond length": {"bar": "missed, with an error in a change of 2.7% among films, against a bar of 2% and 22% for predicting no change", "least_change_taken_as_resolved": "4%"}, "mean coordination number": {"bar": "missed, with an error in a change of 13% (15% among films), against a bar of 10% and 69% for predicting no change", "least_change_taken_as_resolved": "17%"}}, "failed": {"Tauc gap, between like materials": "an error in a change of 29%, against a bar of 9% and 24% for predicting no change"}}, "atoms_in_the_cell": {"Ge": 48, "Sb": 10, "Si": 13, "Te": 32}, "density_g_per_cm3": 5.163, "youngs_modulus_gpa": 40.207, "mean_coordination": 3.301, "mean_bond_length_angstrom": 2.581, "formation_energy_ev_per_atom": 0.098, "bulk_modulus_gpa": 28.539, "shear_modulus_gpa": 15.89, "failures": [], "structure_from_the_learned_potential": {"cubic_cell_side_angstrom": 14.372, "positions_angstrom": {"Ge": [[2.206, 6.055, 9.665], [13.538, 1.581, 7.209], [5.805, 3.451, 5.926], [4.495, 5.483, 5.475], [6.499, 0.996, 0.599], [6.001, 11.849, 13.879], [11.286, 5.325, 12.004], [4.598, 7.777, 12.883], [2.873, 9.674, 9.255], [5.037, 11.988, 4.622], [3.936, 9.576, 1.769], [4.635, 1.426, 5.157], [2.617, 12.29, 4.033], [6.281, 14.126, 4.361], [5.088, 7.171, 7.116], [12.172, 2.405, 0.359], [3.429, 6.242, 0.016], [5.688, 6.791, 9.442], [13.907, 2.578, 3.486], [12.753, 0.538, 9.324], [5.559, 4.391, 9.829], [13.801, 8.688, 7.424], [0.005, 5.906, 1.623], [0.744, 11.664, 0.273], [0.258, 5.315, 10.963], [2.035, 0.116, 3.002], [1.657, 6.654, 3.335], [4.701, 13.974, 13.973], [11.049, 5.289, 8.025], [9.075, 9.613, 13.009], [9.929, 13.981, 5.199], [12.154, 3.048, 12.374], [13.974, 0.132, 3.495], [11.383, 8.48, 12.983], [9.236, 6.004, 5.668], [2.997, 2.4, 3.558], [14.268, 3.467, 1.252], [9.953, 0.219, 2.82], [7.311, 12.354, 11.817], [11.724, 3.4, 4.128], [5.89, 4.019, 12.327], [1.634, 2.563, 14.04], [12.809, 7.143, 11.274], [3.783, 7.746, 10.55], [7.311, 5.346, 2.29], [0.234, 2.896, 11.919], [3.857, 3.836, 13.888], [0.97, 6.601, 7.527]], "Sb": [[12.445, 7.708, 2.183], [8.088, 11.933, 7.466], [10.105, 2.789, 2.042], [8.103, 7.723, 10.112], [8.966, 11.419, 4.753], [4.367, 11.92, 8.828], [7.74, 0.248, 6.541], [12.083, 13.052, 2.133], [6.956, 0.433, 10.728], [2.105, 14.281, 0.329]], "Si": [[5.85, 10.445, 2.965], [2.026, 5.57, 5.51], [5.735, 11.091, 6.751], [11.839, 12.849, 6.197], [13.859, 13.914, 5.793], [7.624, 13.972, 2.31], [5.462, 6.496, 3.494], [6.492, 8.889, 6.34], [3.694, 7.214, 2.187], [7.263, 11.728, 1.538], [6.622, 8.488, 4.037], [4.426, 10.007, 13.838], [1.886, 10.673, 2.327]], "Te": [[6.218, 10.39, 10.452], [11.944, 5.884, 4.884], [11.09, 2.226, 6.375], [5.33, 3.119, 1.621], [0.344, 9.765, 9.713], [7.872, 2.156, 12.99], [0.611, 0.591, 10.695], [12.945, 9.762, 0.28], [8.94, 7.641, 3.468], [11.662, 12.569, 8.696], [12.734, 14.302, 14.126], [9.811, 11.869, 11.8], [9.286, 4.96, 10.314], [11.585, 10.525, 5.21], [1.18, 3.106, 5.521], [9.513, 10.669, 1.166], [0.991, 6.828, 13.763], [1.185, 12.083, 6.236], [7.228, 3.377, 8.121], [0.425, 8.979, 3.728], [11.72, 7.818, 8.967], [4.045, 0.452, 7.445], [13.573, 4.366, 8.635], [4.316, 0.515, 11.552], [6.878, 6.454, 13.05], [8.773, 8.534, 7.4], [7.911, 3.667, 4.352], [2.362, 10.817, 12.675], [3.189, 3.669, 9.112], [10.807, 1.509, 10.777], [2.904, 8.635, 6.8], [10.579, 6.308, 0.001]]}}, "structure_relaxed_by_dft": {"cubic_cell_side_angstrom": 14.332, "positions_angstrom": {"Ge": [[2.085, 6.048, 9.616], [13.368, 1.565, 7.379], [5.78, 3.437, 5.96], [4.505, 5.485, 5.434], [6.456, 1.01, 0.614], [5.987, 11.837, 13.853], [11.382, 5.3, 12.0], [4.624, 7.774, 12.821], [2.842, 9.697, 9.253], [5.001, 11.978, 4.628], [3.943, 9.554, 1.765], [4.575, 1.459, 5.119], [2.59, 12.279, 4.031], [6.229, 14.127, 4.35], [5.119, 7.175, 7.086], [12.238, 2.393, 0.343], [3.452, 6.229, 0.002], [5.697, 6.836, 9.424], [13.907, 2.629, 3.491], [12.653, 0.355, 9.4], [5.508, 4.446, 9.83], [13.666, 8.679, 7.314], [0.013, 5.874, 1.532], [0.771, 11.622, 0.237], [0.206, 5.197, 10.987], [2.059, 0.159, 3.021], [1.649, 6.639, 3.257], [4.664, 13.925, 13.967], [10.964, 5.102, 7.992], [8.956, 9.612, 13.14], [9.855, 13.943, 5.17], [12.226, 2.99, 12.298], [13.948, 0.187, 3.506], [11.201, 8.427, 12.896], [9.178, 5.976, 5.611], [2.968, 2.482, 3.501], [0.01, 3.442, 1.229], [9.945, 0.25, 2.801], [7.298, 12.328, 11.8], [11.709, 3.403, 4.115], [5.832, 4.103, 12.32], [1.676, 2.489, 13.91], [12.89, 7.202, 11.311], [3.731, 7.727, 10.508], [7.383, 5.32, 2.296], [0.354, 2.718, 11.731], [3.851, 3.825, 13.899], [1.098, 6.76, 7.392]], "Sb": [[12.451, 7.73, 2.097], [8.094, 11.922, 7.503], [10.147, 2.796, 1.994], [8.155, 7.703, 10.085], [8.904, 11.331, 4.756], [4.356, 11.923, 8.858], [7.691, 0.251, 6.545], [12.075, 12.998, 2.181], [6.855, 0.44, 10.629], [2.084, 14.218, 0.37]], "Si": [[5.838, 10.439, 2.968], [2.041, 5.572, 5.445], [5.722, 11.104, 6.768], [11.796, 12.892, 6.175], [13.843, 13.974, 5.831], [7.6, 13.979, 2.321], [5.504, 6.476, 3.465], [6.526, 8.919, 6.333], [3.718, 7.194, 2.172], [7.241, 11.749, 1.565], [6.624, 8.493, 4.037], [4.413, 9.994, 13.783], [1.888, 10.642, 2.322]], "Te": [[6.183, 10.354, 10.43], [11.894, 5.886, 4.855], [10.996, 2.16, 6.34], [5.296, 3.102, 1.679], [0.285, 9.9, 9.572], [7.736, 2.192, 12.868], [0.618, 0.269, 10.652], [12.844, 9.805, 0.182], [8.923, 7.654, 3.421], [11.547, 12.435, 8.639], [12.819, 14.228, 14.125], [9.788, 11.764, 11.786], [9.331, 4.912, 10.32], [11.589, 10.58, 5.14], [1.18, 3.143, 5.55], [9.507, 10.74, 1.247], [1.019, 6.815, 13.628], [1.087, 12.028, 6.199], [7.2, 3.367, 8.186], [0.45, 8.976, 3.713], [11.745, 7.577, 8.933], [3.771, 0.407, 7.314], [13.418, 4.096, 8.684], [4.23, 0.489, 11.53], [6.943, 6.499, 13.064], [8.803, 8.518, 7.367], [7.888, 3.586, 4.357], [2.351, 10.727, 12.579], [3.173, 3.694, 9.06], [10.755, 1.379, 10.856], [2.935, 8.667, 6.77], [10.578, 6.244, 0.06]]}}, "run_times": ["melt and quench on a learned NEP in LAMMPS, and an anneal on PET-MAD-S 1.6, 6 runs (97 to 103 atoms): 720 to 1,389 s each on 4 vCPUs (AMD EPYC, Intel Xeon).", "r²SCAN+rVV10 relaxation in VASP, 6 runs (97 to 103 atoms): 312 to 672 s each on 16 vCPUs (AMD EPYC, Intel Xeon).", "r²SCAN response to a field in VASP (97 atoms): 1,896 s on 16 vCPUs (Intel Xeon).", "r²SCAN+rVV10 force constants in VASP (97 atoms): 390 s on 16 vCPUs (AMD EPYC).", "r²SCAN+rVV10 elastic constants in VASP, 6 runs (97 to 103 atoms): 597 to 1,700 s each on 16 vCPUs (AMD EPYC, Intel Xeon).", "HSE06 levels in VASP, 4 runs (97 to 103 atoms): 138 to 186 s each on 16 vCPUs (AMD EPYC, Intel Xeon).", "r²SCAN optical spectrum in VASP, 4 runs (97 to 103 atoms): 291 to 616 s each on 16 vCPUs (AMD EPYC, Intel Xeon).", "r²SCAN response to a field in VASP, with no result, 3 runs: 60 to 118 s each on 16 vCPUs (AMD EPYC)."]}